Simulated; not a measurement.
{"formula": "Cu2AuGeSe4", "space_group": "I-42m", "property": "orbital make-up of the electronic states", "method": {"name": "r²SCAN, with Löwdin's projections of the states", "program": "our DFT code", "known_error": "In our tests on 61 crystals, our DFT code and VASP agreed within 0.05 eV on a centre and 1 point on a share nine times in ten, but another choice of orbitals often changes a share by 10 to 60% of itself, and typically moves a centre by 0.1 eV, or by 0.3 for an early metal's d and 0.7 for a metal's p."}, "notes": ["Our DFT code projects the states on free atoms' orbitals, made orthogonal by Löwdin's method, and our own script averages over energy, so counts and shares are approximate.", "A shell's centre is the mean energy of the middle 80% of its filled states, over all its element's atoms, and its marks are the means around their 10% and 90% points. Its count includes its share of the bonds, so a formally empty shell has one too.", "Energies are from the Fermi level, and states are counted down to −12 eV, or −17 for Ge 4s, Ge 4p and Se 4p. A shell may have gaps between its marks, so its centre is a mean and needn't be a level. Weight in a distant band can pull a mark far out, and the centre too.", "Densities of states are of both spins, and are converged to about 5%, except beside narrow peaks and in dips. Those at the Fermi level are averaged over about 0.1 eV, so beside a steep edge they take in its tail.", "The rest of the states lies in shells that aren't named, such as most elements' outer s, or in no orbital, as between the atoms. Most metals' empty p shells aren't projected on, so their neighbours' counts and shares take in part of that weight.", "These states are calculated without spin–orbit coupling, which would split Au 5d and Se 4p."], "structure": {"cell": {"a": 5.716, "c": 10.932}, "sites": [["Cu", "4d", 0, 0.5, 0.25], ["Au", "2a", 0, 0, 0], ["Ge", "2b", 0, 0, 0.5], ["Se", "8i", 0.2375, 0.2375, 0.367]], "relaxed_in": "r²SCAN", "starting_structure": "a calculated one from the Alexandria database"}, "values": {"filled_shells": {"Cu 3d": {"electrons_per_atom": 9.7, "centre_eV": -2.18, "lower_mark_eV": -3.8, "upper_mark_eV": -1.0}, "Au 5d": {"electrons_per_atom": 9.6, "centre_eV": -3.58, "lower_mark_eV": -5.0, "upper_mark_eV": -1.4}, "Ge 4s": {"electrons_per_atom": 1.4, "centre_eV": -9.73, "lower_mark_eV": -14.7, "upper_mark_eV": -5.0}, "Ge 4p": {"electrons_per_atom": 2.2, "centre_eV": null, "lower_mark_eV": null, "upper_mark_eV": -1.6}, "Se 4p": {"electrons_per_atom": 4.6, "centre_eV": -3.6, "lower_mark_eV": -5.9, "upper_mark_eV": -0.6}}, "states_at_the_fermi_level_per_eV_per_atom": 0.62, "mean_states_per_eV_per_atom_in_ranges_from_the_fermi_level": {"−1.5 to 0 eV": 0.85, "−0.3 to 0 eV": 0.68, "0 to 0.3 eV": 0.36, "0 to 1.5 eV": 0.11}, "shares_at_the_fermi_level_percent": {"Se 4p": 57, "Cu 3d": 26, "Au 5d": 11, "Ge 4p": 1, "the rest": 4}, "states_at_the_fermi_level_per_eV_per_atom_of_its_element": {"Cu 3d": 0.64, "Au 5d": 0.57, "Ge 4s": 0.013, "Ge 4p": 0.062, "Se 4p": 0.71}}, "ground_state": {"method": "r²SCAN", "program": "our DFT code", "energy_above_hull_meV_per_atom": 50, "magnetic_order": "none"}, "notes_on_the_results": {"notes": ["Part of Ge 4p lies far down, among the s bands, which pull its lower mark down to −13.8 eV, and can pull its centre too, which comes out at −5.81 eV, so neither is given as a value.", "Within 1.5 eV of the Fermi level the density of states, per eV and atom and averaged over about 0.1 eV, is highest (1.39) at the lower end of that range. Unaveraged, it is under 0.002, as in a gap or a very light band, from about +0.54 to +0.94 eV."]}, "run_times": {"this_property": ["Our DFT code, r²SCAN single point with density of states (8 atoms, 7×7×7 k-mesh, 13×13×13 k-mesh for the density of states): 25 s on 16 vCPUs (AMD EPYC)."]}}